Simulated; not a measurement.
{"formula": "Ga2AsP", "space_group": "R3m", "property": "shifts of the vibrations at Γ with pressure", "method": {"name": "harmonic modes at Γ, from force constants by perturbation theory in r²SCAN, in cells with 2% less and more volume, with the shape and atoms relaxed", "program": "The DFT code, with our own scripts for the modes and their slopes", "known_error": "In our tests on 14 insulators without moments, half of 62 measured slopes, all under 10 cm⁻¹ per GPa, were met within 0.4, and nine in ten within 1.1."}, "notes": ["A Grüneisen parameter is −d ln ν/d ln V, and a slope is that times the frequency over the bulk modulus, both at zero pressure and 0 K.", "In our tests, two codes' Grüneisen parameters differed by up to 0.15 for lines above 170 cm⁻¹, and mostly by up to 0.4 for those from 90 to 150, and none under 90 was compared. For a line near 90 cm⁻¹ that pressure softens fast, they were −5.9 and −4.4.", "Polar modes are taken at their transverse frequencies.", "The remaining notes are on the crystal's structure and ground state.", "The gap in r²SCAN is typically 20 to 30% too narrow, by our tests."], "caution": "The crystal's structure or ground state is in some doubt; see the notes after the results.", "values": {"highest_mode_slope_cm-1_per_GPa": 5.5, "highest_mode_gruneisen_parameter": 1.22, "least_gruneisen_parameter_of_modes_from_50_cm-1": -0.9, "modes": [{"frequency_cm-1": 74, "symmetry": "E", "allowed_in": "Raman and infrared", "gruneisen_parameter": -0.9, "slope_cm-1_per_GPa": -0.9, "kinetic_energy_and_motion": "Ga 65%, As 20%, P 15%"}, {"frequency_cm-1": 226, "symmetry": "A1", "allowed_in": "Raman and infrared", "gruneisen_parameter": 0.75, "slope_cm-1_per_GPa": 2.1, "kinetic_energy_and_motion": "Ga 94%"}, {"frequency_cm-1": 254, "symmetry": "A1", "allowed_in": "Raman and infrared", "gruneisen_parameter": 1.36, "slope_cm-1_per_GPa": 4.3, "kinetic_energy_and_motion": "As 65%, Ga 31%; stretches Ga–As"}, {"frequency_cm-1": 273, "symmetry": "E", "allowed_in": "Raman and infrared", "gruneisen_parameter": 1.26, "slope_cm-1_per_GPa": 4.3, "kinetic_energy_and_motion": "Ga 50%, As 50%; stretches Ga–As"}, {"frequency_cm-1": 342, "symmetry": "E", "allowed_in": "Raman and infrared", "gruneisen_parameter": 1.39, "slope_cm-1_per_GPa": 6.0, "kinetic_energy_and_motion": "P 72%, Ga 28%; stretches Ga–P"}, {"frequency_cm-1": 356, "symmetry": "A1", "allowed_in": "Raman and infrared", "gruneisen_parameter": 1.22, "slope_cm-1_per_GPa": 5.5, "kinetic_energy_and_motion": "P 82%, Ga 18%; stretches Ga–P"}], "bulk_modulus_GPa": 80, "percent_change_of_axes_for_1_percent_of_volume": {"a": 0.34, "c": 0.33}}, "structure": {"cell": {"a": 3.93, "c": 19.261}, "sites": [["Ga", "3a", 0, 0, 0], ["Ga", "3a", 0, 0, 0.4952], ["As", "3a", 0, 0, 0.6224], ["P", "3a", 0, 0, 0.1226]], "relaxed_in": "r²SCAN", "starting_structure": "a calculated one from the Materials Project"}, "ground_state": {"method": "r²SCAN", "program": "dft", "energy_above_hull_meV_per_atom": 10, "magnetic_order": "none"}, "notes_on_the_results": {"notes": ["A separate calculation of its harmonic spectrum, by frozen waves, found no imaginary mode at its own wavevectors.", "The remaining notes are on the crystal's structure and ground state.", "Another structure of this formula, one from Alexandria in space group I-42d, lies 6 meV per atom below the crystal."]}, "run_times": {"this_property": ["r²SCAN relaxation in a fixed cell, 5 runs (4 atoms, 500 k-points): from 8 s (2 steps) to 13 s (4 steps) on 4 vCPUs (AMD EPYC), summing to 53 s.", "r²SCAN DFPT Γ-point phonons with their ground state, 3 runs (4 atoms, 256 k-points): 18 to 22 s each on 4 vCPUs (AMD EPYC), summing to 59 s.", "Together these used 7.5 vCPU-minutes."]}}